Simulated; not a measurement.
{"formula": "CaRhAl", "space_group": "Pnma", "property": "plasma frequency and Fermi velocity", "method": {"name": "r²SCAN", "program": "The DFT code and BoltzTraP2 26.3.1", "known_error": "In our tests on 28 metals, its plasma frequencies missed the measured ones by 13% in the median and were mostly too high, most of all in the magnets Fe and FeSn, at 1.7 and 2.6 times the measured."}, "notes": ["BoltzTraP2 interpolated the bands from 1050 irreducible k-points. The sums over the Fermi surface are at 300 K, without spin–orbit coupling. The plasma frequency is Drude's, unscreened. All electrons are taken to have one mean free path λ, which isn't calculated. Correlations that make electrons heavier are left out."], "structure": {"cell": {"a": 7.126, "b": 4.179, "c": 7.793}, "sites": [["Ca", "4c", 0.0213, 0.25, 0.1757], ["Rh", "4c", 0.2923, 0.25, 0.8813], ["Al", "4c", 0.1427, 0.25, 0.5633]], "relaxed_in": "r²SCAN", "starting_structure": "a calculated one from the Alexandria database"}, "values": {"plasma_frequency_eV": 4.31, "rms_fermi_velocity_1e5_m_per_s": 5.34, "resistivity_times_mean_free_path_1e-16_ohm_m2": 15.4, "lowest_plasma_frequency_eV": 4.07, "highest_plasma_frequency_eV": 4.62, "resistivity_times_mean_free_path_along_best_axis_1e-16_ohm_m2": 13.0, "resistivity_times_mean_free_path_along_worst_axis_1e-16_ohm_m2": 17.2}, "ground_state": {"method": "r²SCAN", "program": "dft", "energy_above_hull_meV_per_atom": 75, "magnetic_order": "none"}, "notes_on_the_results": {"notes": ["The plasma frequency is 4.62 eV along b, 4.22 along c and 4.07 along a, with a root mean square of 4.31. On their own k-mesh, these sums have 0.48 states per eV and atom at the Fermi level.", "The resistivity times λ is 13.0 × 10⁻¹⁶ Ω m² along b, 16.6 along c and 17.2 along a, with a harmonic mean of 15.4."]}, "run_times": {"this_property": ["r²SCAN single point with band energies, 7 runs (12 atoms, 224 k-points): from 7 s (bands at 168 k-points) to 25 s (bands at 320 k-points) on 16 vCPUs (AMD EPYC), summing to 1.9 min.", "BoltzTraP2, band interpolation and Boltzmann transport, 4 runs (12 atoms): from 6 s (7 bands, 69 irreducible k-points) to 11 s (9 bands, 1,050 irreducible k-points) on 4 vCPUs (AMD EPYC), summing to 31 s.", "Together these used 32 vCPU-minutes."]}}